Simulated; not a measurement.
{"formula": "Tl2Te", "space_group": "C2/c", "property": "relaxed structure and ground state", "method": {"name": "r²SCAN+D4", "program": "dft", "in_general": "The crystal is relaxed with density functional theory in a plane-wave PAW code, using r²SCAN+D4, with spin. That is r²SCAN, a meta-GGA functional, with the D4 correction for dispersion forces. DFT starts from a learned potential's guess (PET-MAD or PET-OMat) where that lies near the starting structure, and from the starting structure too where the guess goes far. A few collinear magnetic orders are tried wherever a moment survives, and the relaxation keeps the starting symmetry unless such an order lowers it. All this is at 0 K, for perfectly ordered crystals, without zero-point energy, spin–orbit coupling or a Hubbard U. D4 adds an attraction between pairs of atoms, whose strength goes by their elements, their numbers of neighbours and their estimated charges, and a term for triples. For many elements the pairs' strength can change abruptly with the number of neighbours, which put steps of up to 40 meV per atom in the energies of their measured crystals as we scaled the cells. Such steps turned up with Be, Na, Mg, K, Ca, Cr, Mn, Fe, Co, Ni, Rb, Sr, Tc, Ru, Pd, In, Sn, Cs, Ba, Eu, Re, Os, Tl and Pb, though seldom with some of them. Smaller ones, of up to about 7 meV per atom, also turned up with some of the other elements, most often Mo and W.", "caveats": ["Spin–orbit coupling, which is left out, may narrow or close this gap. In our tests on 202 insulators with thallium, pooled over methods from PBE and r²SCAN to hybrids and G₀W₀, it took 0.15 eV off the gap in the median, and up to 1.0."]}, "notes": ["The dispersion term of r²SCAN+D4 can change abruptly with an atom's number of neighbours. As we scaled measured crystals' cells, this put steps of up to 13 meV per atom in the energies of some with Tl. We didn't check this crystal or its elements' references for such a step. One could make its cell and energy wrong."], "structure": {"cell": {"a": 15.905, "b": 9.065, "c": 31.564, "beta": 100.29}, "sites": [["Tl", "8f", 0.0067, 0.2323, 0.1457], ["Tl", "8f", 0.0412, 0.2665, 0.8088], ["Tl", "8f", 0.0862, 0.1028, 0.5875], ["Tl", "8f", 0.0833, 0.4165, 0.9297], ["Tl", "8f", 0.1061, 0.4351, 0.2406], ["Tl", "8f", 0.1334, 0.4706, 0.0376], ["Tl", "8f", 0.1385, 0.0759, 0], ["Tl", "8f", 0.1476, 0.0491, 0.697], ["Tl", "8f", 0.1972, 0.0928, 0.3126], ["Tl", "8f", 0.2099, 0.2313, 0.4373], ["Tl", "8f", 0.2216, 0.2347, 0.1217], ["Te", "4e", 0, 0.0963, 0.25], ["Te", "8f", 0.0347, 0.246, 0.4848], ["Te", "8f", 0.1001, 0.4216, 0.6286], ["Te", "8f", 0.1124, 0.0704, 0.8949], ["Te", "8f", 0.1603, 0.4267, 0.3524], ["Te", "8f", 0.2326, 0.2548, 0.7739]], "relaxed_in": "r²SCAN+D4", "starting_structure": "a measured one from the Crystallography Open Database", "before_relaxation": {"space_group": "C2/c", "cell": {"a": 15.662, "b": 8.987, "c": 31.196, "beta": 100.76}, "sites": [["Tl", "8f", 0.0086, 0.2388, 0.1425], ["Tl", "8f", 0.0395, 0.2594, 0.8078], ["Tl", "8f", 0.083, 0.0902, 0.5849], ["Tl", "8f", 0.083, 0.4103, 0.9298], ["Tl", "8f", 0.1055, 0.4425, 0.2383], ["Tl", "8f", 0.1348, 0.4749, 0.036], ["Tl", "8f", 0.1456, 0.0757, 0.0003], ["Tl", "8f", 0.1486, 0.0452, 0.695], ["Tl", "8f", 0.195, 0.0964, 0.3124], ["Tl", "8f", 0.2144, 0.2439, 0.4379], ["Tl", "8f", 0.2205, 0.2372, 0.1204], ["Te", "4e", 0, 0.0988, 0.25], ["Te", "8f", 0.0317, 0.2437, 0.4825], ["Te", "8f", 0.1048, 0.41, 0.6284], ["Te", "8f", 0.1131, 0.0634, 0.895], ["Te", "8f", 0.1584, 0.434, 0.3511], ["Te", "8f", 0.2307, 0.2498, 0.774]]}}, "values": {"volume_Å3_per_atom": 33.92, "density_g_per_cm3": 8.75, "formation_energy_eV_per_atom": -0.356, "band_gap_eV": 0.77, "least_direct_gap_eV": 0.88, "magnetic_order": "none"}, "measured": ["Measured at 293 K: a = 15.662 Å, b = 8.987 Å, c = 31.196 Å and β = 100.76° (Černý et al., Acta Crystallographica C, 2002; COD 2012689). The relaxed volume is 3.8% larger. In the measured cell, the relaxed fractional coordinates put every atom within 0.15 Å of its measured place."], "notes_on_the_results": {"notes": ["Relaxed Tl₂Te: space group C2/c, 66 atoms in the primitive cell, 33.92 Å³ per atom, 8.75 g/cm³", "Neighbours: Tl1 has 4 Te at 3.20 to 3.55 Å and 3 Tl (1 at 3.59 and 2 at 3.63 Å) [TlTe₄, with angles of 84 to 150°; 1 more Te at 4.06 Å]. Tl2 and Tl5 have 5 Te at 3.19 to 3.78 Å and 4 Tl at 3.53 to 3.73 Å. Tl3 has 3 Te (1 at 3.16, 1 at 3.32 and 1 at 3.45 Å) and 6 Tl at 3.43 to 3.89 Å. Tl4 has 5 Te at 3.16 to 3.87 Å and 8 Tl at 3.39 to 4.08 Å. Tl6 and Tl7 have 3 Te at 3.17 to 3.34 Å and 4 Tl at 3.39 to 3.81 Å. Tl8 has 4 Te at 3.17 to 3.68 Å and 3 Tl (1 at 3.45, 1 at 3.57 and 1 at 3.59 Å) [TlTe₄, all to one side, with angles of 72 to 159°; 1 more Te at 4.01 Å]. Tl9 has 6 Te at 3.37 to 3.47 Å [TlTe₆ octahedron, angles 86 to 92°]. Tl10 has 3 Te (1 at 3.19, 1 at 3.31 and 1 at 3.40 Å) and 4 Tl at 3.42 to 3.78 Å. Tl11 has 4 Te at 3.24 to 3.69 Å and 4 Tl at 3.50 to 3.83 Å. Te1 has 10 Tl at 3.38 to 3.78 Å. Te2 and Te3 have 8 Tl at 3.16 to 3.87 Å. Te4 and Te6 have 8 Tl at 3.17 to 3.51 Å. Te5 has 8 Tl at 3.19 to 3.68 Å.", "DFT ends in this structure both from the starting structure and from a learned potential's guess.", "Formation energy: −0.356 eV per atom, from hcp Tl (space group P6_3/mmc) and trigonal Te (space group P3_121).", "Magnetism: no moments survive from a start with parallel spins.", "Band gap (r²SCAN+D4): 0.77 eV, indirect, from Γ to a point near k = (1, 0.07, 0). The least direct gap is 0.88 eV, at Γ. Spin–orbit coupling, which is left out, may narrow or close this gap. In our tests on 202 insulators with thallium, pooled over methods from PBE and r²SCAN to hybrids and G₀W₀, it took 0.15 eV off the gap in the median, and up to 1.0. Here k is in the reciprocal axes of the conventional cell."]}, "run_times": {"this_calculation": ["The learned potential PET-MAD, first guess at the structure, which DFT may not use (66 atoms): 12 s on 4 vCPUs (Intel Xeon).", "r²SCAN+D4 single point, 2 runs (66 atoms, 9 k-points, spin-polarised): 48 to 93 s each on 16 vCPUs.", "r²SCAN+D4 relaxation, 3 runs (66 atoms): from 45 s (16 k-points, 3 steps) to 4.2 min (12 k-points, 7 steps) on 16 vCPUs, summing to 7.0 min.", "r²SCAN+D4 single point with band energies, 2 runs (66 atoms, 12 k-points): 57 s (bands at 16 k-points) and 91 s (bands at 37 k-points) on 16 vCPUs (AMD EPYC).", "Together these used 3.2 vCPU-hours."]}}